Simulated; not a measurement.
{"formula": "La3BiO6", "space_group": "R-3", "property": "vacancy", "of": {"defect": "O vacancy", "site": ["O", "18f", 0.0287, 0.2192, 0.4045], "charge": 0}, "method": {"name": "r²SCAN supercell, relaxed in a fixed cell", "program": "dft", "known_error": "In 25 pure metals the vacancy's energy was 0.3 eV from the measured one on average and up to 1.1 eV off, and O's in twelve oxides 0.8 eV and up to 1.9; no alloy or metallic compound was checked, and of magnetic compounds only two oxides, whose O vacancies were 0.3 and 0.9 eV too high."}, "notes": ["It is in a supercell of 60 atoms that repeats every 10.3 Å.", "In the compound the chemical potential of O is at most its element's, and wherever it is lower, the vacancy costs less by as much.", "Only the neutral defect was calculated, though in a crystal with a gap a charged one may cost less.", "An element's sites are numbered in the order in which the structure lists them.", "The values leave out spin–orbit coupling.", "The remaining notes are on the crystal's structure and ground state.", "With spin–orbit coupling a gap in r²SCAN is usually too narrow, so it needn't be nearer the real one than the gap without."], "structure": {"cell": {"a": 10.253, "c": 11.95}, "sites": [["La", "18f", 0.0389, 0.2656, 0.2087], ["Bi", "3a", 0, 0, 0], ["Bi", "3b", 0, 0, 0.5], ["O", "18f", 0.028, 0.1879, 0.8713], ["O", "18f", 0.0287, 0.2192, 0.4045]], "relaxed_in": "r²SCAN", "starting_structure": "a calculated one from the Alexandria database"}, "values": {"formation_energy_with_its_atom_put_in_its_element_eV": 4.58, "the_same_with_no_atom_moved_eV": 5.76, "element_as": "O₂ molecules", "change_of_net_moment_muB": 0.0}, "ground_state": {"method": "r²SCAN", "program": "dft", "energy_above_hull_meV_per_atom": 56, "magnetic_order": "none"}, "notes_on_the_results": {"notes": ["Of the sites that DFT relaxed, the cheapest is O2.", "Relaxing moves the nearest atoms: 3 La by 0.02 to 0.21 Å outwards; 1 Bi by 0.21 Å inwards. The distances that shorten by 0.4 Å or more, to under 3.6 Å, are 2 O–O from 3.56 to 3.14 Å and 1 O–O from 4.07 to 3.54 Å. One further O atom moves by 1.0 Å.", "The crystal's gap in r²SCAN is 3.12 eV, and the vacancy leaves 2.0 electrons in it, about 0.8 eV above the valence band. Its empty levels lie down to about 0.1 eV under the conduction band.", "A learned potential (PET-OMat) gave DFT its first guesses, and found no other low minimum by pushing the atoms around this vacancy. From the undistorted crystal, DFT reached the same energy. Also relaxed: O1, 0.07 eV higher (its largest move is O's 0.86 Å and its highest filled level lies about 0.8 eV above the valence band).", "The remaining notes are on the crystal's structure and ground state.", "Without spin–orbit coupling, a wide gap in r²SCAN of an oxide of Bi is typically within about 10% of the measured edge of absorption."]}, "run_times": {"this_property": ["The learned potential PET-OMat, relaxations of a supercell with a vacancy (59 atoms, 2 defect positions): 51 s on 16 vCPUs (AMD EPYC).", "r²SCAN relaxation in a fixed cell, 5 runs (9 k-points): from 33 s (60 atoms, 7 steps) to 1.7 min (59 atoms, 11 steps) on 16 vCPUs, summing to 5.5 min.", "r²SCAN single point, 13 runs: from 20 s (60 atoms, 18 k-points) to 65 s (59 atoms, 18 k-points) on 16 vCPUs, summing to 6.8 min.", "r²SCAN single point, 2 runs (20 atoms): 7 s (27 k-points) and 11 s (54 k-points) on 4 vCPUs (Intel Xeon).", "Together these used 3.5 vCPU-hours.", "Its runs, timed or not, include those on the perfect crystal, but not any shared ones behind its element's energy."]}}